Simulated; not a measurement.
{"material": "amorphous SiO₂/largely crystalline HfO₂ with an oxide layer of 75% In and 25% Ge", "family": "dipole layers between amorphous silica and largely crystalline hafnia", "design": {"dopant": "Ge", "codopant": "In", "share": 75}, "added_cations_1e14_per_cm2": {"Ge": 1.81, "In": 5.44}, "method": "Learned potentials made this structure. NEP89 quenched the two films, and PET-MAD relaxed them, and then, with every mass set to 25 u, melted the middle of the stack at 5000 K, held it at 3200 K for 4.5 ps, cooled it to 1400 K in 9 ps and then to 100 K, and relaxed it. r²SCAN at 500 eV (PAW, Γ point, dipole correction) then relaxed it for up to 12 steps, towards 0.12 eV/Å. Atoms tagged 0 stayed where the potentials put them, and those tagged 2 moved as one body. The undoped stacks' and crystalline oxides' values were calculated beforehand in the DFT code, with the same PAW files. A threshold shift is the vacuum step of a blank, which is the same stack with a layer of HfO₂, less this stack's.", "check_against_measurements": "This method missed its check: for six elements, differences between mean shifts were 0.32 V off, where 0.25 was allowed and predicting no change gives 0.44. That supports a large change's direction, and not its size. The other quantities are unchecked. No measured shift was compared for Ge. No measured shift was compared for In.", "limits": "There is no silicon channel, gate metal or fixed charge, and the layer was put at the interface by hand. The potentials have no explicit long-range electrostatics. PET-MAD's energies favour large dipoles more than r²SCAN's do, so it probably exaggerates differences between layers. The slab's free faces can set its gap. The melt's height is fixed by an assumed volume for each oxide, which the added thickness mostly repeats.", "note": "This is one small glass. Its step scatters from glass to glass by 0.6 to 1.2 V, depending on the layer, so only the mean of many is a prediction. A state's shares are as the DFT code divides it among the atoms, and another division would give other shares.", "zero_of_the_shifts": "The blank only adds HfO₂ to HfO₂, which should shift nothing, yet its vacuum step lies 0.26 ± 0.05 V from that of the stack with no layer, for an unknown cause. So the zero of these shifts is unsure by about that much, and those from the blank were mostly more negative than the measured ones. This layer's mean shift is negative from the blank and positive from the stack with no layer, so the calculation doesn't show which way it moves a threshold.", "threshold_shift_of_all_cells_V": {"mean": -0.143, "standard_error": 0.076, "cells": 127, "mean_from_the_stack_with_no_layer": 0.118}, "r2SCAN": {"vacuum_step_hafnia_less_silica_eV": -1.5, "slab_gap_eV": 3.042, "highest_filled_state_shares": {"O": 0.96, "Si": 0.02, "Hf": 0.01, "In": 0.02, "Ge": 0.0}, "lowest_empty_state_shares": {"O": 0.55, "Si": 0.03, "Hf": 0.05, "In": 0.28, "Ge": 0.09}, "threshold_shift_V": 0.234, "largest_force_left_eV_per_angstrom": 0.059, "dopants": {"Ge": {"effective_coordination_number": 3.92, "oxygen_bond_angstrom": 1.791, "share_of_its_oxygens_on_Si": 0.0, "share_of_its_oxygens_on_Hf": 0.57}, "In": {"effective_coordination_number": 4.68, "oxygen_bond_angstrom": 2.137, "share_of_its_oxygens_on_Si": 0.52, "share_of_its_oxygens_on_Hf": 0.39}}, "Si_O_Si_bridges": 41, "oxygens_on_one_Si": 14, "O_O_bonds": 0}, "structure_from_the_learned_potentials": {"cell_angstrom": [10.5, 10.5, 29.0], "elements": "O O Si O O O O O O Si Si O Si Si Si O O O Si O O O Si O O O Si Si O O Si O O O Si O Si O O Si O O O O O Si O Si O Si Si O O Si Si Si O O O O O Si O O O O Si Si O O O O Hf O O Hf Hf O O Hf O O O Hf O O O O O O O O O Hf O O O Hf Hf O O Hf O Hf O O Hf O Hf O Hf O O O Hf O Hf Hf O O O O O Hf Hf O Hf Hf Hf Hf O O O O O O Hf O O O O Hf O O In In O O In Ge O In Ge O O O O O O O In O O O In", "tags": "011110111000001011111011111000010110111000100010011000110110111011010101211221211111222112112222112221111222212121111222221121121111112211222222111111111111111111111", "positions_angstrom": [[4.499, 5.243, 8.058], [2.02, 3.006, 9.749], [2.121, 9.865, 15.087], [0.41, 4.55, 14.08], [1.57, 8.578, 10.404], [5.368, 9.921, 7.888], [3.823, 5.107, 17.898], [9.794, 8.854, 11.964], [8.021, 6.114, 11.236], [0.792, 3.009, 8.709], [7.914, 2.068, 6.435], [8.447, 5.785, 8.568], [2.76, 0.124, 5.694], [0.438, 2.083, 5.924], [9.148, 5.903, 10.03], [2.792, 8.955, 5.281], [2.703, 6.009, 13.927], [6.425, 7.325, 12.868], [2.335, 7.378, 13.058], [10.046, 4.811, 10.776], [9.996, 7.266, 9.908], [0.823, 3.657, 5.54], [3.083, 7.971, 10.44], [5.861, 1.416, 9.859], [6.415, 8.923, 15.701], [8.964, 0.44, 10.738], [2.175, 2.556, 11.301], [3.788, 9.513, 8.082], [1.086, 4.467, 7.99], [6.609, 2.054, 5.43], [2.963, 7.455, 6.112], [3.23, 6.416, 9.918], [4.731, 3.863, 5.804], [5.894, 2.562, 12.294], [4.582, 5.513, 9.669], [4.02, 1.155, 5.276], [2.022, 4.407, 13.886], [0.959, 6.952, 12.283], [3.501, 7.793, 12.01], [8.201, 5.135, 7.111], [9.337, 1.757, 5.681], [6.716, 5.608, 6.542], [0.831, 1.66, 11.603], [8.079, 3.522, 7.139], [2.84, 0.066, 7.314], [6.01, 0.874, 8.304], [5.717, 6.577, 10.25], [5.057, 2.26, 5.962], [9.622, 5.495, 6.341], [8.432, 9.672, 11.631], [5.088, 2.472, 10.906], [3.342, 8.028, 7.589], [1.396, 0.926, 5.234], [5.08, 5.308, 6.529], [0.3, 7.927, 11.134], [9.797, 1.82, 10.993], [7.493, 1.018, 7.625], [3.621, 1.826, 11.279], [2.873, 3.619, 15.046], [1.676, 6.366, 6.128], [4.832, 4.024, 10.331], [6.909, 10.373, 16.194], [9.958, 2.555, 9.551], [4.261, 6.503, 5.731], [3.821, 9.206, 9.688], [8.902, 2.603, 12.128], [0.707, 5.04, 6.478], [6.791, 7.212, 11.304], [0.707, 1.94, 7.506], [2.275, 3.766, 12.4], [5.08, 1.998, 7.575], [0.311, 9.993, 18.179], [8.995, 4.736, 22.227], [5.558, 10.231, 20.112], [9.025, 2.247, 19.985], [3.744, 2.149, 23.332], [7.244, 2.15, 23.334], [10.224, 7.205, 17.739], [5.493, 6.098, 23.707], [2.139, 9.048, 18.34], [2.108, 8.821, 16.368], [5.403, 4.977, 20.028], [6.272, 1.056, 15.264], [9.061, 8.845, 18.269], [0.24, 8.872, 21.951], [8.996, 3.294, 23.756], [3.743, 8.872, 21.948], [1.895, 7.506, 19.607], [7.331, 2.544, 18.1], [3.748, 6.15, 21.749], [6.469, 0.088, 17.792], [2.117, 5.044, 20.108], [7.238, 8.871, 21.949], [8.988, 9.984, 22.234], [7.242, 6.152, 21.749], [8.989, 0.85, 23.707], [0.284, 4.666, 18.417], [0.268, 6.253, 19.659], [5.491, 9.988, 22.237], [7.248, 3.622, 21.941], [1.993, 3.291, 23.75], [0.21, 1.072, 19.547], [5.436, 2.309, 19.755], [5.618, 3.779, 18.26], [8.967, 5.037, 20.139], [0.244, 6.152, 21.747], [5.496, 4.738, 22.226], [5.492, 0.853, 23.713], [0.24, 7.395, 23.337], [8.802, 10.23, 19.811], [3.742, 7.396, 23.337], [3.848, 7.685, 17.982], [8.988, 8.54, 23.761], [7.259, 5.086, 18.264], [8.967, 3.723, 18.544], [1.996, 10.302, 20.104], [7.277, 6.486, 19.688], [0.242, 2.149, 23.331], [1.991, 6.096, 23.703], [3.746, 3.62, 21.939], [1.992, 0.849, 23.704], [0.24, 0.901, 21.748], [3.917, 2.51, 17.658], [7.187, 1.161, 19.6], [7.238, 7.396, 23.338], [7.795, 10.173, 13.016], [6.893, 7.175, 14.764], [1.991, 9.983, 22.232], [5.413, 8.933, 18.513], [3.749, 6.304, 19.633], [5.304, 6.451, 15.531], [9.104, 4.547, 16.5], [1.938, 2.232, 19.456], [6.069, 3.718, 16.115], [3.75, 0.901, 21.75], [1.992, 8.539, 23.76], [3.701, 1.209, 19.6], [8.526, 2.454, 14.919], [7.239, 0.902, 21.75], [0.244, 3.621, 21.937], [5.489, 8.543, 23.766], [1.996, 4.735, 22.226], [8.992, 6.098, 23.705], [5.494, 3.296, 23.752], [4.305, 2.088, 15.567], [3.375, 6.45, 16.129], [3.411, 0.32, 15.101], [7.707, 5.0, 14.077], [9.917, 1.219, 15.97], [10.143, 6.112, 16.26], [9.086, 7.557, 19.895], [2.128, 3.815, 18.063], [7.708, 3.944, 15.48], [7.382, 8.675, 10.833], [10.302, 2.159, 17.755], [8.539, 10.228, 16.497], [8.937, 7.031, 15.384], [2.136, 8.696, 13.932], [5.463, 7.515, 19.966], [0.779, 0.244, 14.942], [9.353, 4.593, 12.712], [3.76, 10.252, 18.228], [7.22, 7.991, 18.182], [1.38, 5.74, 16.322], [7.329, 1.599, 13.311]]}, "structure_after_r2SCAN": {"cell_angstrom": [10.5, 10.5, 29.0], "elements": "O O Si O O O O O O Si Si O Si Si Si O O O Si O O O Si O O O Si Si O O Si O O O Si O Si O O Si O O O O O Si O Si O Si Si O O Si Si Si O O O O O Si O O O O Si Si O O O O Hf O O Hf Hf O O Hf O O O Hf O O O O O O O O O Hf O O O Hf Hf O O Hf O Hf O O Hf O Hf O Hf O O O Hf O Hf Hf O O O O O Hf Hf O Hf Hf Hf Hf O O O O O O Hf O O O O Hf O O In In O O In Ge O In Ge O O O O O O O In O O O In", "tags": "011110111000001011111011111000010110111000100010011000110110111011010101211221211111222112112222112221111222212121111222221121121111112211222222111111111111111111111", "positions_angstrom": [[4.499, 5.243, 8.058], [1.99, 3.009, 9.773], [1.947, 9.855, 14.827], [0.21, 4.521, 13.962], [1.588, 8.589, 10.388], [5.368, 9.921, 7.888], [3.572, 5.021, 17.649], [9.788, 8.78, 11.895], [8.032, 6.119, 11.186], [0.792, 3.009, 8.709], [7.914, 2.068, 6.435], [8.447, 5.785, 8.568], [2.76, 0.124, 5.694], [0.438, 2.083, 5.924], [9.174, 5.886, 9.993], [2.792, 8.955, 5.281], [2.604, 5.905, 13.838], [6.33, 7.348, 12.713], [2.289, 7.28, 12.947], [10.032, 4.766, 10.728], [10.039, 7.229, 9.82], [0.823, 3.657, 5.54], [3.089, 7.952, 10.409], [5.84, 1.417, 9.861], [6.181, 8.841, 15.539], [8.974, 0.35, 10.603], [2.112, 2.48, 11.298], [3.788, 9.513, 8.082], [1.086, 4.467, 7.99], [6.609, 2.054, 5.43], [2.963, 7.455, 6.112], [3.194, 6.401, 9.875], [4.731, 3.863, 5.804], [5.773, 2.591, 12.28], [4.539, 5.491, 9.649], [4.02, 1.155, 5.276], [1.814, 4.355, 13.864], [0.95, 6.838, 12.14], [3.509, 7.698, 11.969], [8.201, 5.135, 7.111], [9.337, 1.757, 5.681], [6.716, 5.608, 6.542], [0.766, 1.579, 11.542], [8.079, 3.522, 7.139], [2.84, 0.066, 7.314], [6.01, 0.874, 8.304], [5.709, 6.533, 10.164], [5.057, 2.26, 5.962], [9.622, 5.495, 6.341], [8.444, 9.601, 11.512], [5.004, 2.458, 10.873], [3.342, 8.028, 7.589], [1.396, 0.926, 5.234], [5.08, 5.308, 6.529], [0.314, 7.886, 11.056], [9.753, 1.751, 10.895], [7.493, 1.018, 7.625], [3.561, 1.759, 11.242], [2.534, 3.534, 15.122], [1.676, 6.366, 6.128], [4.74, 4.007, 10.322], [6.731, 10.289, 15.963], [9.932, 2.541, 9.496], [4.261, 6.503, 5.731], [3.839, 9.196, 9.69], [8.798, 2.518, 11.984], [0.707, 5.04, 6.478], [6.779, 7.195, 11.184], [0.707, 1.94, 7.506], [2.201, 3.634, 12.455], [5.08, 1.998, 7.575], [0.087, 9.994, 17.922], [8.774, 4.742, 21.955], [5.354, 10.219, 19.842], [8.842, 2.233, 19.699], [3.522, 2.155, 23.061], [7.022, 2.156, 23.063], [10.019, 7.162, 17.494], [5.271, 6.104, 23.436], [1.915, 9.052, 18.092], [1.88, 8.876, 16.139], [5.177, 4.962, 19.763], [6.114, 0.946, 15.004], [8.864, 8.809, 18.059], [0.018, 8.879, 21.679], [8.775, 3.3, 23.485], [3.522, 8.878, 21.676], [1.68, 7.498, 19.325], [7.124, 2.53, 17.847], [3.526, 6.156, 21.477], [6.291, 0.062, 17.544], [1.872, 5.067, 19.886], [7.016, 8.877, 21.678], [8.767, 9.991, 21.962], [7.02, 6.158, 21.477], [8.768, 0.856, 23.435], [0.106, 4.609, 18.145], [0.087, 6.196, 19.39], [5.27, 9.994, 21.965], [7.026, 3.628, 21.669], [1.771, 3.298, 23.479], [0.028, 1.09, 19.267], [5.235, 2.298, 19.518], [5.394, 3.745, 18.029], [8.753, 5.026, 19.857], [0.022, 6.159, 21.476], [5.275, 4.744, 21.954], [5.271, 0.859, 23.442], [0.019, 7.401, 23.065], [8.589, 10.215, 19.568], [3.52, 7.402, 23.065], [3.633, 7.65, 17.704], [8.766, 8.546, 23.49], [7.025, 5.072, 17.992], [8.762, 3.711, 18.279], [1.779, 10.331, 19.829], [7.056, 6.472, 19.418], [0.02, 2.155, 23.059], [1.77, 6.102, 23.432], [3.524, 3.626, 21.667], [1.77, 0.856, 23.432], [0.018, 0.907, 21.476], [3.791, 2.418, 17.4], [6.98, 1.139, 19.337], [7.017, 7.402, 23.066], [7.783, 10.098, 12.884], [6.751, 7.114, 14.594], [1.77, 9.99, 21.96], [5.205, 8.904, 18.251], [3.496, 6.248, 19.371], [5.185, 6.333, 15.35], [8.874, 4.533, 16.26], [1.741, 2.242, 19.042], [5.837, 3.611, 15.849], [3.528, 0.907, 21.478], [1.77, 8.545, 23.488], [3.492, 1.215, 19.306], [8.342, 2.416, 14.717], [7.018, 0.908, 21.479], [0.022, 3.628, 21.665], [5.267, 8.549, 23.494], [1.774, 4.742, 21.954], [8.771, 6.104, 23.434], [5.273, 3.302, 23.48], [4.213, 2.004, 15.352], [3.255, 6.416, 15.96], [3.242, 0.308, 14.822], [7.494, 4.954, 13.871], [9.73, 1.125, 15.71], [9.957, 6.069, 16.03], [8.883, 7.535, 19.651], [1.858, 3.694, 17.4], [7.484, 3.882, 15.256], [7.402, 8.627, 10.687], [10.121, 2.155, 17.44], [8.356, 10.137, 16.232], [8.788, 6.998, 15.124], [2.015, 8.63, 13.742], [5.226, 7.492, 19.69], [0.608, 0.23, 14.625], [9.165, 4.515, 12.584], [3.558, 10.219, 17.976], [7.023, 7.968, 17.942], [1.2, 5.729, 16.081], [7.208, 1.495, 13.124]]}, "run_times": ["melt and quench of 2 cells with the learned potential PET-MAD, 64 runs (165 atoms): 2,403 to 6,592 s each on 4 vCPUs (AMD EPYC, Intel Xeon).", "r²SCAN relaxation, 128 runs (165 atoms): 144 to 1,420 s each on 16 vCPUs (AMD EPYC, Intel Xeon).", "HSE06 single point, 4 runs (165 atoms): 436 to 690 s each on 16 vCPUs (AMD EPYC, Intel Xeon)."]}